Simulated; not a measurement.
{"formula": "Ga2Te5", "space_group": "I4/m", "property": "band gap's change with temperature", "method": {"name": "the non-adiabatic theory of Allen, Heine and Cardona, with r²SCAN's electrons and harmonic phonons from displaced atoms in a supercell, and a learned potential's thermal expansion", "program": "VASP 6.6.1, with our DFT code for the Born charges, the electronic permittivity and the expansion's effect on the gap; UPET 0.3.1 for the learned potentials; phonopy 4.13.0 to test the phonons; and our own scripts for the force constants, the longest polar waves, Fröhlich's estimate and the expansion", "known_error": "In our tests on tetrahedral group IV, III–V and II–VI semiconductors, 12 slopes near 300 K were typically 12% off measurement, mostly too gentle, and 15 zero-point shifts 40% off (most against the values in Miglio et al., arXiv:2011.12765), mostly too large in size, but other crystals may err far more: in LiH the method missed nearly all of the gap's measured fall from 0 to 300 K."}, "notes": ["Each shift, and each change of the cell, is from the static crystal, whose atoms are at rest. A band edge's shift is positive upward in energy. The edges' wave vectors are the ground state's, and a real or warm crystal may order its valleys otherwise. Excitons, spin–orbit coupling and the phonons' anharmonicity are left out.", "The thermal expansion is by the quasi-harmonic approximation to first order, in the learned potential PET-OMAD, on a structure that the potential relaxed and DFT didn't. Its strains are put on the cell that is given, and DFT gives their effect on the gap.", "Such potentials' expansions are typically 10 to 20% off measurement, and sometimes far more, and they often err on which axis expands more.", "The phonons were calculated in one supercell, of 56 atoms and with one wave vector for its electrons, and interpolated to a mesh of 16×16×16, with a correction for longer polar waves.", "With Te, spin–orbit coupling can change an edge and its shift.", "The vibrations are calculated without rVV10, in the cell that was relaxed with it.", "Fröhlich's binding, αħω, is what the field of the polar phonons alone would give a carrier at its band edge, and is only for comparison. Its mass is the square of the mean of √m over directions and over the edge's bands, a polar phonon's energy from the edge.", "A band edge's k is in the reciprocal vectors of the cell that is given.", "The gap at 300 K is the ground state's gap without spin–orbit coupling plus the shift, so it has that gap's error.", "The remaining notes are on the crystal's structure and ground state.", "Without spin–orbit coupling, a narrow gap in r²SCAN+rVV10 of a compound of Sb, Te, Hg or Tl can be too wide as well as too narrow."], "caution": "The crystal's structure or ground state is in some doubt; see the notes after the results.", "values": {"slope_at_300_K_meV_per_K": -0.39, "zero_point_shift_meV": -41, "shift_at_300_K_meV": -131, "change_from_0_to_300_K_meV": -90, "band_gap_at_300_K_in_r²SCAN+rVV10_eV": 1.05, "by_vibrations_at_a_fixed_lattice": {"slope_at_300_K_meV_per_K": -0.49, "zero_point_shift_meV": -49, "shift_at_300_K_meV": -166}, "by_thermal_expansion": {"slope_at_300_K_meV_per_K": 0.11, "zero_point_shift_meV": 8, "shift_at_300_K_meV": 35}, "valence_edge_at_a_fixed_lattice": {"at": "the zone-boundary point k = (0.5, 0.5, 0)", "slope_at_300_K_meV_per_K": 0.22, "zero_point_shift_meV": 23, "shift_at_300_K_meV": 76}, "conduction_edge_at_a_fixed_lattice": {"at": "a point near k = (0.5, 0.5, 0.24)", "slope_at_300_K_meV_per_K": -0.27, "zero_point_shift_meV": -26, "shift_at_300_K_meV": -90}, "frohlich_coupling": {"hole": 0.63, "electron": 0.36}, "frohlich_binding_meV": {"hole": 12, "electron": 7}, "frohlich_mass_m_e": {"hole": 0.65, "electron": 0.2}, "mean_electronic_permittivity": 13.1, "mean_static_permittivity": 21.7, "mean_polar_phonon_meV": 19, "mean_phonon_meV": 14, "rms_displacement_along_one_axis_pm": {"Ga": {"0 K": 4.6, "300 K": 11.4}, "Te": {"0 K": 4.1, "300 K": 11.3}}, "volume_change_in_a_learned_potential_percent": {"0 K": 0.33, "300 K": 1.31}, "axes_change_at_300_K_in_a_learned_potential_percent": {"a": 0.66, "c": -0.01}}, "measured": ["Measured on Ga2Te5 (I4/m): smallest direct gap 1.36 eV (film, optical absorption corrected for scattering)."], "structure": {"cell": {"a": 8.004, "c": 6.862}, "sites": [["Ga", "4d", 0, 0.5, 0.25], ["Te", "2a", 0, 0, 0], ["Te", "8h", 0.1855, 0.3303, 0]], "relaxed_in": "r²SCAN+rVV10", "starting_structure": "a calculated one from the Materials Project"}, "ground_state": {"method": "r²SCAN+rVV10", "program": "our DFT code", "energy_above_hull_meV_per_atom": 0, "band_gap_eV": 1.18, "band_gap_with_spin_orbit_eV": 1.13, "magnetic_order": "none"}, "notes_on_the_results": {"notes": ["A second learned potential, PET-MAD, gives its own expansion, likewise of a structure that it relaxed, which moves the gap by +4 meV at 0 K and +19 meV at 300 K, with a slope of +0.061 meV/K.", "Halving that mesh moves the shifts at 0 and 300 K by 8 and 1 meV, and the slope by 0.04 meV/K.", "In VASP's runs for the vibrations, the gap between the wave vectors of the ground state's edges is 1.19 eV before any shift.", "The remaining notes are on the crystal's structure and ground state.", "Only estimates put some other structures of this formula higher, so one may still be lower. They rest on stored DFT results in our DFT code's r²SCAN, shifted by a fit to the scale of our DFT code's r²SCAN+rVV10. Only the shift depends on structures that a learned potential relaxed."]}, "run_times": {"this_property": ["Our DFT code, r²SCAN single point (7 atoms, 96 k-points): 7 s on 4 vCPUs (AMD EPYC).", "Our DFT code, r²SCAN DFPT permittivity and Born charges with their ground state (7 atoms, 96 k-points, 7×7×7 k-mesh for the density and further k-points of its own for the field's response): 41 s on 16 vCPUs (AMD EPYC).", "The learned potential PET-OMAD, relaxation, and quasi-harmonic phonons in supercells (7-atom unit cell): 2.1 min on 4 vCPUs (AMD EPYC).", "Our DFT code, r²SCAN+rVV10 single point, 7 runs (7 atoms, 192 k-points): 10 to 12 s each on 4 vCPUs (AMD EPYC), summing to 77 s.", "Our DFT code, r²SCAN+rVV10 single point with band energies, 10 runs (7 atoms, 45 k-points): from 5 s (bands at 6 k-points) to 9 s (bands at 29 k-points) on 4 vCPUs (AMD EPYC), summing to 79 s.", "The learned potential PET-MAD, relaxation, and quasi-harmonic phonons in supercells (7-atom unit cell): 1.9 min on 4 vCPUs (AMD EPYC)."]}}